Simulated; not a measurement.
{"material": "amorphous La₀.₆Ta₀.₄O₁.₉ on GaN", "family": "amorphous insulators on GaN and silicon carbide", "design": {"channel": "GaN", "host": "La", "guest": "Ta", "share": 0.4, "nitrogen": 0}, "what": "one cell of amorphous La₀.₆Ta₀.₄O₁.₉", "formula": "La19Ta13O61", "method": "Quenched from the melt with the learned potential PET-MAD, which also gave the vibrations, and relaxed with its cell in r²SCAN (our DFT code). The gap with vibrations is from one snapshot, so its difference from the gap at rest is noisy. A gap is at Γ. It passes over one filled level for every 20 anions, and up to as many empty ones that are spread over fewer than ten atoms. The optical permittivity is from r²SCAN in VASP.", "check_against_measurements": {"summary": "Barriers for holes were compared with 18 photoemission values from three groups, mostly of simple oxides on GaN. A change of insulator within one group's values was 0.63 eV off, against 1.03 eV for predicting no change, but among the metal oxides alone it was hardly better than predicting no change. Barriers for electrons failed the same check (1.6 eV off, no better than no change), and oxynitrides, the interface's own dipole and the other properties are unchecked.", "properties": {"barrier for holes": {"bar": "missed, with an error in a change of 0.63 eV, where 0.5 was allowed and predicting no change gives 1.03", "least_change_taken_as_resolved": "0.65 eV"}}, "failed": {"barrier for electrons": "an error in a change of 1.63 eV, against a bar of 0.50 and 1.60 for predicting no change"}}, "known_limit": "Against 12 measured cases on GaN and SiC, ten of this method's conduction edges were within about 0.8 eV, as often high as low. MgO's was about 3 eV too low, and that of an oxide of Al and Ti 1.5 eV too high. So a change in the barrier for electrons between insulators was no better than predicting none.", "caveats": ["By our own rule, a cell is partly crystallised if its cations' strongest Bragg peak is over half a perfect crystal's. Glassy ones have 0.15 to 0.4 of it, and some lie between.", "The hybrid's gaps of these glasses can miss those of real films by about 2 eV either way. Silica's is 9.9 eV against a measured 8.9 (Afanas'ev and Stesmans, 2000), and MgO's barriers on GaN are 2.3 eV for holes and 0.1 for electrons, against a measured 1.2 and 2.8 (Supardan and colleagues, 2019)."], "quench_ps": 13.8, "partly_crystallised": false, "density_g_cm3": 6.702, "optical_permittivity_zz": 4.035, "gap_ev": {"r2scan": 4.341, "hse06": 5.398, "dielectric_dependent_pbe0": 6.133, "dielectric_dependent_pbe0_with_vibrations": 5.879}, "cations": {"La": {"anions_around": 7.158, "median_bond_angstrom": 2.492}, "Ta": {"anions_around": 5.385, "median_bond_angstrom": 1.951}}, "largest_force_left_ev_angstrom": 0.041, "structure_from_learned_potential": {"lattice_angstrom": [[11.367, 0.0, 0.0], [0.0, 11.367, 0.0], [0.0, 0.0, 11.367]], "sites_fractional": [["Ta", 0.7578, 0.0569, 0.0054], ["La", 0.553, 0.9623, 0.2108], ["O", 0.938, 0.4582, 0.0173], ["La", 0.6755, 0.7952, 0.5005], ["O", 0.4554, 0.4355, 0.5557], ["O", 0.7577, 0.0557, 0.17], ["O", 0.1344, 0.2315, 0.4924], ["La", 0.2362, 0.143, 0.3332], ["O", 0.7142, 0.3135, 0.7377], ["Ta", 0.4073, 0.3972, 0.3984], ["O", 0.3911, 0.2974, 0.2493], ["O", 0.5329, 0.1722, 0.0747], ["La", 0.5081, 0.0983, 0.509], ["O", 0.9762, 0.6741, 0.2], ["O", 0.4857, 0.7775, 0.1739], ["O", 0.0887, 0.9895, 0.2507], ["O", 0.2258, 0.7857, 0.3917], ["O", 0.0213, 0.5761, 0.7871], ["O", 0.808, 0.7366, 0.6524], ["O", 0.8782, 0.7614, 0.4129], ["La", 0.685, 0.4186, 0.5299], ["O", 0.6174, 0.3956, 0.0846], ["Ta", 0.833, 0.661, 0.2765], ["O", 0.544, 0.1504, 0.7036], ["Ta", 0.7175, 0.1472, 0.6936], ["O", 0.0828, 0.2846, 0.9419], ["Ta", 0.9833, 0.2228, 0.5603], ["O", 0.1784, 0.4921, 0.0637], ["O", 0.7972, 0.553, 0.4061], ["O", 0.6974, 0.5092, 0.8831], ["La", 0.5462, 0.9415, 0.8115], ["Ta", 0.334, 0.8624, 0.5028], ["Ta", 0.553, 0.2809, 0.1994], ["Ta", 0.0792, 0.3526, 0.0856], ["O", 0.6495, 0.927, 0.0074], ["O", 0.0471, 0.7506, 0.6098], ["La", 0.0448, 0.8827, 0.4326], ["O", 0.3706, 0.3484, 0.9939], ["O", 0.044, 0.3416, 0.6707], ["La", 0.578, 0.3247, 0.8927], ["La", 0.3013, 0.161, 0.9835], ["Ta", 0.1752, 0.9393, 0.1189], ["O", 0.7702, 0.5499, 0.154], ["O", 0.8209, 0.5048, 0.6772], ["O", 0.8869, 0.3214, 0.4783], ["La", 0.2266, 0.9701, 0.7629], ["O", 0.8947, 0.1613, 0.7024], ["O", 0.1756, 0.2416, 0.1595], ["O", 0.6788, 0.1141, 0.8664], ["O", 0.2383, 0.6253, 0.8752], ["O", 0.9502, 0.0717, 0.4831], ["Ta", 0.1476, 0.6728, 0.7296], ["Ta", 0.7244, 0.6302, 0.7694], ["O", 0.4276, 0.5871, 0.0533], ["O", 0.454, 0.7421, 0.4798], ["O", 0.8235, 0.7189, 0.8836], ["O", 0.8865, 0.9867, 0.9456], ["O", 0.1988, 0.9669, 0.5467], ["O", 0.3758, 0.9845, 0.8918], ["La", 0.2524, 0.327, 0.6534], ["Ta", 0.8003, 0.3832, 0.1156], ["La", 0.7927, 0.1302, 0.3518], ["La", 0.0291, 0.6563, 0.9936], ["O", 0.5588, 0.4206, 0.3397], ["O", 0.0879, 0.8066, 0.8362], ["O", 0.3852, 0.9769, 0.3884], ["O", 0.5845, 0.72, 0.8196], ["O", 0.6556, 0.963, 0.4016], ["O", 0.2146, 0.5464, 0.6397], ["O", 0.3587, 0.2479, 0.4714], ["O", 0.9462, 0.3236, 0.1909], ["O", 0.6972, 0.1921, 0.5315], ["La", 0.6229, 0.6811, 0.0502], ["La", 0.9027, 0.8735, 0.766], ["La", 0.9083, 0.3703, 0.8224], ["O", 0.7201, 0.9739, 0.6724], ["O", 0.4365, 0.9392, 0.6242], ["O", 0.7306, 0.3021, 0.2462], ["O", 0.1858, 0.776, 0.1059], ["O", 0.4136, 0.4718, 0.8154], ["O", 0.7183, 0.7659, 0.2277], ["O", 0.5735, 0.1584, 0.3115], ["La", 0.9499, 0.5789, 0.5526], ["La", 0.3264, 0.6811, 0.2405], ["O", 0.3017, 0.5114, 0.359], ["La", 0.4286, 0.6181, 0.6633], ["O", 0.2824, 0.7753, 0.6675], ["Ta", 0.3288, 0.5049, 0.9583], ["O", 0.6257, 0.6025, 0.6221], ["O", 0.3156, 0.0127, 0.1559], ["O", 0.7909, 0.2605, 0.998], ["O", 0.2576, 0.1747, 0.7758], ["O", 0.1421, 0.0126, 0.9802]]}, "structure_after_r2scan": {"lattice_angstrom": [[11.697, 0.261, 0.089], [0.261, 11.173, 0.237], [0.089, 0.237, 11.324]], "sites_fractional": [["Ta", 0.765, 0.0682, 0.003], ["La", 0.5688, 0.9502, 0.2084], ["O", 0.9306, 0.4609, 0.0185], ["La", 0.6603, 0.772, 0.4849], ["O", 0.4725, 0.4321, 0.5638], ["O", 0.7675, 0.0567, 0.1694], ["O", 0.1245, 0.2105, 0.492], ["La", 0.2417, 0.1454, 0.3335], ["O", 0.706, 0.3333, 0.7286], ["Ta", 0.4022, 0.3974, 0.4172], ["O", 0.3869, 0.3086, 0.2635], ["O", 0.506, 0.2164, 0.0676], ["La", 0.5093, 0.0936, 0.5142], ["O", 0.919, 0.7345, 0.1295], ["O", 0.5063, 0.7607, 0.1716], ["O", 0.0959, 0.992, 0.2622], ["O", 0.2368, 0.7995, 0.3894], ["O", 0.0456, 0.5511, 0.7984], ["O", 0.7976, 0.763, 0.6315], ["O", 0.963, 0.6952, 0.3615], ["La", 0.6816, 0.4311, 0.5206], ["O", 0.6186, 0.4147, 0.083], ["Ta", 0.8352, 0.6766, 0.2582], ["O", 0.5402, 0.1593, 0.7069], ["Ta", 0.7074, 0.1643, 0.6931], ["O", 0.0679, 0.2762, 0.9376], ["Ta", 0.9743, 0.2136, 0.5545], ["O", 0.1637, 0.4833, 0.052], ["O", 0.7787, 0.5836, 0.4118], ["O", 0.7227, 0.5168, 0.8818], ["La", 0.5562, 0.9502, 0.822], ["Ta", 0.3324, 0.8629, 0.5119], ["Ta", 0.5447, 0.2975, 0.2056], ["Ta", 0.068, 0.3469, 0.0776], ["O", 0.6502, 0.9507, 0.0134], ["O", 0.0602, 0.6999, 0.5853], ["La", 0.0532, 0.8682, 0.4343], ["O", 0.3334, 0.3548, 0.9035], ["O", 0.0306, 0.3453, 0.6503], ["La", 0.5787, 0.338, 0.8939], ["La", 0.2989, 0.1568, 0.9813], ["Ta", 0.1841, 0.93, 0.1358], ["O", 0.7684, 0.5532, 0.1655], ["O", 0.8371, 0.5207, 0.6686], ["O", 0.8849, 0.32, 0.4639], ["La", 0.2376, 0.9406, 0.7824], ["O", 0.8839, 0.1691, 0.7], ["O", 0.1773, 0.2403, 0.1525], ["O", 0.6761, 0.1359, 0.871], ["O", 0.2489, 0.6405, 0.8794], ["O", 0.9383, 0.0579, 0.4925], ["Ta", 0.1488, 0.6518, 0.7192], ["Ta", 0.7427, 0.6443, 0.7611], ["O", 0.3945, 0.5496, 0.1003], ["O", 0.4496, 0.7349, 0.4754], ["O", 0.8521, 0.7222, 0.854], ["O", 0.8825, 0.9903, 0.9293], ["O", 0.1913, 0.9509, 0.5608], ["O", 0.3852, 0.9794, 0.9052], ["La", 0.2317, 0.3061, 0.6666], ["Ta", 0.7995, 0.3863, 0.1181], ["La", 0.7834, 0.1247, 0.354], ["La", 0.0273, 0.6649, 0.9801], ["O", 0.5438, 0.4308, 0.3369], ["O", 0.0849, 0.7966, 0.8061], ["O", 0.381, 0.9884, 0.4021], ["O", 0.6083, 0.734, 0.8272], ["O", 0.6498, 0.9694, 0.4162], ["O", 0.248, 0.5192, 0.6709], ["O", 0.3503, 0.2486, 0.4878], ["O", 0.9397, 0.3156, 0.1908], ["O", 0.6863, 0.2045, 0.5275], ["La", 0.5876, 0.6308, 0.0297], ["La", 0.899, 0.894, 0.7428], ["La", 0.9035, 0.3764, 0.819], ["O", 0.7199, 0.9914, 0.6888], ["O", 0.4356, 0.928, 0.6335], ["O", 0.7218, 0.3074, 0.249], ["O", 0.1976, 0.764, 0.1301], ["O", 0.4677, 0.533, 0.8819], ["O", 0.726, 0.7963, 0.2769], ["O", 0.5689, 0.157, 0.2993], ["La", 0.9603, 0.5404, 0.5157], ["La", 0.3482, 0.6787, 0.2634], ["O", 0.2904, 0.5128, 0.3919], ["La", 0.4355, 0.6098, 0.6782], ["O", 0.2843, 0.7558, 0.6612], ["Ta", 0.3179, 0.5104, 0.965], ["O", 0.6285, 0.6061, 0.6301], ["O", 0.3195, 0.0041, 0.1645], ["O", 0.7894, 0.2632, 0.002], ["O", 0.2375, 0.1455, 0.7818], ["O", 0.1509, 0.9959, 0.9891]]}, "run_times": ["r²SCAN and HSE06 on the channel's crystal in our DFT code (4 atoms): 11 s on 16 vCPUs (Intel Xeon).", "melt, quench and vibrations of the glass with PET-MAD, 6 runs (93 atoms): 707 to 1,874 s each on 4 vCPUs (AMD EPYC, Intel Xeon).", "r²SCAN relaxation of the glass in our DFT code, 6 runs (93 atoms): 169 to 746 s each on 16 vCPUs (AMD EPYC, Intel Xeon).", "levels of the glass in our DFT code, once with HSE06 and twice with dielectric-dependent PBE0, 6 runs (93 atoms): 213 to 417 s each on 16 vCPUs (AMD EPYC, Intel Xeon).", "melt and quench of the insulator on the channel with PET-MAD, 10 runs (276 atoms): 1,162 to 3,783 s each on 16 vCPUs (AMD EPYC, Intel Xeon).", "r²SCAN relaxation of the stack in our DFT code, 10 runs (366 atoms): 455 to 1,833 s each on 16 vCPUs (AMD EPYC, Intel Xeon)."]}